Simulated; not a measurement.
{"formula": "ScGa7N8", "space_group": "Cm", "property": "electronic permittivity and Born charges", "method": {"name": "HSE06 perturbation theory, with the ions held, on the structure from r²SCAN", "program": "dft", "known_error": "In our tests of HSE06 on 19 crystals without moments, the electronic permittivity was typically 2% from the measured one, and at worst 35% too low."}, "notes": ["Those differ slightly, which adds to the error of any difference between the runs, and can by itself fail a check.", "The indices and the reflectance, at normal incidence, hold well below the gap and above the vibrations, and the polarisability is by Clausius and Mossotti's relation. A single permittivity is a mean over directions, and the single index and the reflectance follow from the mean electronic permittivity. The principal indices are listed lowest first, and the birefringence is their spread.", "Tensors have x along a and y in the plane of a and b, and a Born tensor is that of the atom at its site's listed position, with a row for each direction of the field. An element's sites are numbered in the structure's order.", "The structure's stability wasn't tested in HSE06.", "The remaining notes are on the crystal's structure and ground state.", "The gap in r²SCAN is typically 20 to 30% too narrow, by our tests."], "caution": "Some of these results are doubtful; see the notes after them.", "values": {"electronic_permittivity": 5.28, "refractive_index": 2.3, "principal_refractive_indices": [2.288, 2.29, 2.315], "birefringence": 0.027, "reflectance_below_the_gap": 0.155, "electronic_polarisability_Å3_per_formula_unit": 26.4, "electronic_permittivity_tensor": [[5.36, 0, 0], [0, 5.25, 0], [0, 0, 5.24]], "born_charges_e": [{"site": "Sc", "mean": 3.05, "tensor": [[3.17, 0, 0], [0, 2.99, 0], [0, 0, 3.0]]}, {"site": "Ga1", "mean": 2.71, "tensor": [[2.79, 0, 0.01], [0, 2.65, 0], [0.01, 0, 2.69]]}, {"site": "Ga2", "mean": 2.75, "tensor": [[2.86, 0, -0.01], [0, 2.71, 0], [0, 0, 2.67]]}, {"site": "Ga3", "mean": 2.72, "tensor": [[2.81, 0, -0.01], [0, 2.66, 0], [0, 0, 2.68]]}, {"site": "Ga4", "mean": 2.7, "tensor": [[2.74, -0.01, 0], [-0.01, 2.68, 0.03], [0, 0.02, 2.69]]}, {"site": "Ga5", "mean": 2.72, "tensor": [[2.8, -0.01, 0.01], [0, 2.69, 0.01], [0, 0.01, 2.67]]}, {"site": "N1", "mean": -2.79, "tensor": [[-3.06, 0, 0], [0, -2.65, 0], [0.03, 0, -2.66]]}, {"site": "N2", "mean": -2.74, "tensor": [[-2.8, 0, -0.03], [0, -2.72, 0], [-0.01, 0, -2.7]]}, {"site": "N3", "mean": -2.76, "tensor": [[-2.91, 0, -0.02], [0, -2.71, 0], [-0.02, 0, -2.67]]}, {"site": "N4", "mean": -2.77, "tensor": [[-2.78, 0, -0.07], [0, -2.64, 0], [-0.03, 0, -2.9]]}, {"site": "N5", "mean": -2.78, "tensor": [[-2.8, 0.03, 0.04], [0.02, -2.84, -0.13], [0.03, -0.13, -2.72]]}, {"site": "N6", "mean": -2.72, "tensor": [[-2.79, -0.01, 0.01], [-0.04, -2.67, -0.03], [-0.01, -0.03, -2.69]]}]}, "structure": {"cell": {"a": 10.434, "b": 6.445, "c": 7.64, "beta": 133}, "sites": [["Sc", "2a", 0, 0, 0], ["Ga", "2a", 0.0884, 0, 0.6671], ["Ga", "2a", 0.504, 0, 0.0043], ["Ga", "2a", 0.5812, 0, 0.6645], ["Ga", "4b", 0.2518, 0.2526, 0.5012], ["Ga", "4b", 0.338, 0.248, 0.1709], ["N", "2a", 0.1984, 0, 0.9997], ["N", "2a", 0.2771, 0, 0.6679], ["N", "2a", 0.6937, 0, 0.0023], ["N", "2a", 0.7623, 0, 0.6538], ["N", "4b", 0.027, 0.2599, 0.1763], ["N", "4b", 0.4406, 0.2518, 0.5021]], "relaxed_in": "r²SCAN", "starting_structure": "an ordered model of a disordered alloy, made by putting other elements into a structure from the Materials Project or the Crystallography Open Database and relaxing it with the learned potential PET-OMat"}, "ground_state": {"method": "r²SCAN", "program": "dft", "energy_above_hull_meV_per_atom": 71, "magnetic_order": "none"}, "notes_on_the_results": {"notes": ["The field's k-mesh was a little too coarse. So HSE06's response is corrected by two thirds of the change that r²SCAN shows from that mesh to a converged one, since HSE06's electronic permittivity changed by about that share in our tests. Uncorrected, the mean electronic permittivity is 5.21."]}, "run_times": {"this_property": ["HSE06 single point (16 atoms, 3×3×3 k-mesh): 13 s on 16 vCPUs (AMD EPYC).", "HSE06 DFPT permittivity and Born charges with their ground state (16 atoms, 3×3×3 k-mesh): 6.7 min on 16 vCPUs (AMD EPYC).", "r²SCAN DFPT permittivity and Born charges with their ground state (16 atoms, 3×3×3 k-mesh): 33 s on 16 vCPUs (AMD EPYC).", "r²SCAN DFPT permittivity and Born charges with their ground state (16 atoms, 96 k-points, further k-points of its own for the field's response): 75 s on 4 vCPUs (AMD EPYC 9R45).", "Together these used 2.1 vCPU-hours."]}}